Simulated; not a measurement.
{"formula": "LiSbS2", "space_group": "R-3", "property": "relaxed structure and formation energy", "method": {"name": "r²SCAN", "program": "dft", "known_error": "On compounds other than oxides and halides in our tests, it missed measured formation enthalpies by 0.06 eV per atom and volumes by 1.6% on average. Its competing phases and elements may have used one too. Put on one zero, their energies agreed within 0.13 meV per atom in nine of ten, but about one magnetic run in fifty ended in another state."}, "notes": ["A learned potential took the relaxation's first steps, and DFT finished it. No distortion of lower symmetry was looked for, except any that an order of spins or orbitals brings, so the crystal may be unstable against one.", "The values with spin–orbit coupling rest on a further run, with no atom moved. All the others leave it out.", "The hull is built from a list of measured and predicted phases of these elements, in the same method. Most of those were relaxed by a learned potential and then loosely by DFT, which in a few left the potential's cell as it was.", "A label such as S1 counts that element's sites, in the structure's order.", "The formation energy is relative to bcc Li, rhombohedral Sb and orthorhombic S₈.", "A real form can lie above another if it is made at high pressure or temperature. DFT can also misrank two forms, as r²SCAN puts rutile above anatase, and hcp Co above bcc.", "The gap in r²SCAN is typically 20 to 30% too narrow, by our tests."], "values": {"formation_energy_eV_per_atom": -0.772, "energy_above_hull_meV_per_atom": 16, "cohesive_energy_eV_per_atom": 3.28, "band_gap_eV": 1.56, "gap_is_direct": false, "least_direct_gap_eV": 1.94, "density_g_per_cm3": 3.6, "volume_Å3_per_atom": 22.25, "magnetic_order": "none", "formation_energy_with_spin_orbit_eV_per_atom": -0.766, "band_gap_with_spin_orbit_eV": 1.55, "least_direct_gap_with_spin_orbit_eV": 1.93, "dimensions_of_bonding": 3, "is_polar": false, "nearest_neighbours_Å": {"Sb–S": 2.4, "Li–S": 2.61}, "neighbours": {"Li": "6 S at 2.61 to 3.06 Å [LiS₆ octahedron, uneven bonds, angles 78 to 105°]", "Sb": "5 S (3 at 2.40 to 2.57 and 2 at 3.06 to 3.22 Å)", "S1": "3 Sb (1 at 2.40, 1 at 3.06 and 1 at 3.22 Å) and 3 Li (1 at 2.61, 1 at 2.64 and 1 at 2.73 Å)", "S2": "2 Sb at 2.47 and 2.57 Å and 3 Li (1 at 2.61, 1 at 2.88 and 1 at 3.06 Å)"}, "shortest_distances_of_other_pairs_Å": {"Li–Sb": 3.69, "Sb–Sb": 3.73, "Li–Li": 3.73}, "lowest_mixture_of_other_formulas": [{"formula": "Li3Sb11S18", "space_group": "P1", "share_of_atoms": 0.533, "formation_energy_eV_per_atom": -0.485, "structure_is_from": "the Materials Project"}, {"formula": "Li3SbS3", "space_group": "Pna2_1", "share_of_atoms": 0.467, "formation_energy_eV_per_atom": -1.103, "structure_is_from": "the Materials Project"}], "energy_above_that_mixture_meV_per_atom": 1}, "structure": {"cell": {"a": 14.029, "c": 9.398}, "sites": [["Li", "18f", 0.0124, 0.4222, 0.1747], ["Sb", "18f", 0.0515, 0.8788, 0.8169], ["S", "18f", 0.0054, 0.5796, 0.338], ["S", "18f", 0.0477, 0.8714, 0.3168]], "relaxed_in": "r²SCAN", "before_relaxation": {"source": "a calculated one from the Materials Project", "space_group": "R-3", "cell": {"a": 13.96, "c": 9.329}, "sites": [["Li", "18f", 0.0136, 0.4235, 0.1756], ["Sb", "18f", 0.0524, 0.8792, 0.8204], ["S", "18f", 0.005, 0.5793, 0.3374], ["S", "18f", 0.0483, 0.8708, 0.3156]]}}, "notes_on_the_results": {"notes": ["Through its 6 S, Li shares edges with 5 Li and 6 Sb, and corners with 2 Li (Li–S–Li 160°) and 3 Sb. Through its 5 S, Sb shares edges with 6 Li and 1 Sb, and corners with 3 Li and 6 Sb (Sb–S–Sb 81 to 174°).", "The crystal lies 16 meV per atom above another structure of this formula, one from our own calculations in space group Pnma. That structure has a formation energy of −0.787 eV per atom and 22.4 Å³ per atom, and is listed with 16 atoms in its primitive cell. On its own mesh of k-points, that structure's gap is 1.9 eV in r²SCAN.", "The relaxed crystal is itself among the listed phases, one from the Materials Project, and the Materials Project or the COD lists a sample in its space group.", "No moments survive from a start with parallel spins.", "The band gap is indirect, from a point near k = (0, 1, 0.09) to a point near k = (0, 0, 0.12). The least direct gap lies at a point near k = (0.34, −0.21, 0.12). Here k is in the reciprocal axes of the conventional cell."]}, "run_times": {"relaxation_and_ground_state": ["The learned potential PET-MAD, first guess at the structure, which DFT may not use (24 atoms): 11 s on 4 vCPUs (AMD EPYC).", "r²SCAN single point, 2 runs (24 atoms): 10 s (3×3×3 k-mesh, spin-polarised) and 16 s (100 k-points) on 16 vCPUs (AMD EPYC).", "r²SCAN single point (24 atoms, 3×3×3 k-mesh): 11 s on 4 vCPUs (AMD EPYC).", "r²SCAN relaxation (24 atoms, 3×3×3 k-mesh, 7 steps): 13 s on 16 vCPUs (AMD EPYC).", "r²SCAN single point with band energies, 4 runs (24 atoms, 3×3×3 k-mesh): from 8 s (bands at 11 k-points) to 12 s (bands at 47 k-points) on 16 vCPUs (AMD EPYC), summing to 39 s.", "r²SCAN+SOC single point with band energies (24 atoms, 3×3×3 k-mesh, bands at 11 k-points): 17 s on 16 vCPUs (AMD EPYC).", "Together these used 27 vCPU-minutes."]}}